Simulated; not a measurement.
{"what": "The least recoil energy that knocks OH off a surface, as in sputtering and in the ion step of plasma atomic layer etching", "surface": "hydroxylated anatase TiO₂(001), with 4.7 terminal OH per nm²", "kick": "It's given to the group OH, led by its O, along the outward normal. All its atoms get the same velocity, whereas a real collision usually hits one. Of a recoil of the O alone, only 94% would be the motion of the group as a whole, so its threshold could be quite different.", "series": "Other records change the material, its ending, the modifier, its coverage, the kicked atoms or the angle.", "method": "Born–Oppenheimer molecular dynamics in plane-wave PAW DFT, with r²SCAN in VASP, a cutoff of 400 eV and no dipole correction. It has Γ alone, Gaussian smearing of 0.08 eV, whose free energy it follows, and the PAW files H, O and Ti_pv.", "search": "The kicked atoms are given one common velocity, and the rest start still, at 0 K. Velocity Verlet moves them on VASP's forces, with no thermostat and a time step that keeps each move under about 0.1 Å. As bonds stretch, the electrons are solved again from spin-polarised starts, and a lower state is taken. A trial near the threshold then goes back to about where that state became the lower. The energy that it still gains is added to the outward motion of the kicked atoms and their ligands. A trial ends once the leading atom has turned back, or has come clear, with whatever it carries, by 2.5 Å more than the covalent radii's sum and at least 4 Å, or by 0.8 Å less once it's over the whole slab and pulled by under 0.2 eV/Å. One that does neither in 1.6 ps or 700 steps, or that nears the slab's next image, counts as not leaving. One that is clear counts as leaving if it has energy to spare. That is its kinetic energy along the normal, less the binding that remains and the numerical drift of the total energy, of which a hot molecule, or one with atoms that weren't kicked, is charged only its rise's share. The binding comes from the slab and the fragment calculated apart, each neutral and as it stands. Kicks are tried until one that takes it off and one that doesn't lie within 6%. That assumes that a stronger kick never does less, which can fail where the atom runs into others or can take them with it. Where that seemed likely, a weaker kick was tried too.", "limits": "This is one site and one direction, and counts only the first flight. What leaves is taken to be neutral, and the electrons stay in their lowest state that was found. Their total spin is free to change, which a real flight may be too quick for, and would then cost more. There are no vibrations, which would spread the threshold, and no spin–orbit coupling, which would lower it for a heavy open-shell atom. It isn't the ion energy at which sputtering begins, since an ion passes on only part of its energy, and that has to be turned outwards.", "check_against_measurements": "Three thresholds in r²SCAN were checked against electron-beam damage. A threshold's largest part is the energy to free an atom, which was checked by 24 elements' cohesive energies, without zero-point or spin–orbit terms. In r²SCAN those are a mean of 0.36 eV (6%) off, and the differences between elements 0.51 eV (25%), of which 94% have the right sign. The three thresholds meet the marks that were set beforehand, and those differences miss theirs, of 20%. Neither check has a surface of this sort, so it's unchecked.", "slab": "Ti₃₆H₁₂O₇₈, over 128 Å². The slab was cut from the bulk crystal, with 4 trilayers, of which the lowest 2 are held. Split water has opened every third row of its Ti–O–Ti bridges, at places that were sought with the learned potential PET-MAD and ranked in r²SCAN+rVV10. Its back has the same ending, which is held too. The spacing of the opened rows is this cell's, and the slab leaves out the real clean face's reconstruction. One OH in six gives no hydrogen bond. Its lattice is r²SCAN+rVV10's, from our DFT code. Its free atoms were relaxed in r²SCAN in VASP, to a largest force of 0.04 eV/Å.", "threshold_in_r²SCAN": {"eV": 5.6, "between_eV": [5.426, 5.724], "found": "where the spare energy vanishes, by interpolation", "the_O_leaves_just_above_it_as": "OH", "ratio_to_the_frozen_removal_energy": 1.08}, "the_kicked_atoms": {"about": "In r²SCAN, before the kick. Bonds are judged by distance, up to 1.25 times the covalent radii's sum, but none is counted between a compound's cations, and only one for an H on a non-metal. Bader's charges scatter by about 0.1 e between like atoms.", "kicked_mass_Da": 17.0, "depth_of_the_O_under_the_highest_atom_Å": 0.75, "bonds_to_the_rest_Å": {"O–Ti": [1.86]}, "bonds_within_the_group_Å": {"O–H": [0.97]}, "Bader_charges_e": {"the_kicked_O": -1.18, "the_whole_group": -0.54, "mean_of_the_atoms_that_hold_it": {"Ti": 2.24}}, "the_slab's_gap_on_these_k_points_eV": 2.8}, "frozen_removal_energy": {"about": "The energy to take the kicked atoms far away with every atom frozen, theirs and the slab's, as single points on the r²SCAN structure. The slab and the free atoms are each neutral, and each the lowest that a few starting spins led to. The other methods start from r²SCAN's electronic states, and only rVV10 has long-range dispersion. Nothing relaxes, so it's more than a desorption energy.", "eV": {"r²SCAN": 5.19, "r²SCAN+rVV10": 5.28, "PBEsol": 5.58, "RPBE": 4.82, "HSE06": 4.89}, "the_methods": "agree that it costs energy", "spread_eV": 0.76, "spread_%_of_r²SCAN's": 14.6, "moments_in_r²SCAN_μB": {"free OH": 1, "the slab that is left": 0.94}}, "trials_in_r²SCAN": [{"kick_eV": 5.426, "outcome": "OH comes clear, but would fall back", "after_fs": 104, "steps_calculated": 71, "highest_rise_of_the_group's_centre_Å": 3.0, "kinetic_energy_along_the_normal_eV": 0.09, "binding_that_remains_eV": 0.22, "spare_eV": -0.18, "gained_by_changes_of_spin_state_eV": 0.01, "drift_of_the_total_energy_%_of_the_kick": 0.8}, {"kick_eV": 5.724, "outcome": "OH leaves", "after_fs": 75, "steps_calculated": 52, "highest_rise_of_the_group's_centre_Å": 2.98, "kinetic_energy_along_the_normal_eV": 0.41, "binding_that_remains_eV": 0.21, "spare_eV": 0.13, "gained_by_changes_of_spin_state_eV": 0.02, "drift_of_the_total_energy_%_of_the_kick": 1.2}, {"kick_eV": 7.563, "outcome": "OH leaves", "after_fs": 43, "steps_calculated": 35, "highest_rise_of_the_group's_centre_Å": 2.82, "kinetic_energy_along_the_normal_eV": 2.44, "binding_that_remains_eV": 0.2, "spare_eV": 2.14, "gained_by_changes_of_spin_state_eV": 0.01, "drift_of_the_total_energy_%_of_the_kick": 1.3}], "the_slowest_flight_that_left": {"about": "In r²SCAN, after the kick of 5.724 eV. The rise, the kinetic energy and the pull are along the normal, for the centre of mass of the kicked atoms with any ligands that hung on them, less any that have broken away. Their moment is that within the PAW spheres, which hold only part of it.", "columns": ["fs", "rise_Å", "kinetic_energy_eV", "the_cell's_potential_energy_eV", "pull_back_eV_per_Å", "moment_μB"], "rows": [[6.93, 0.53, 4.51, 1.17, 3.33, 0.0], [15.15, 1.06, 2.82, 2.55, 2.86, 0.0], [24.15, 1.51, 1.75, 3.64, 1.92, 0.0], [37.65, 2.03, 0.97, 4.45, 1.16, 0.37], [54.15, 2.5, 0.56, 4.78, 0.55, 0.5]], "hardest_pull_eV_per_Å": 3.45, "at_a_rise_of_Å": 0.62, "as_OH_comes_clear": {"angle_from_the_normal_deg": 10, "kinetic_energy_of_its_sideways_motion_eV": 0.01, "kinetic_energy_of_its_rotation_and_vibration_eV": 0.07, "kinetic_energy_of_the_slab_eV": 0.43, "largest_move_of_an_atom_of_the_slab_Å": 0.87}}, "tests_of_the_method": {"The frozen removal energy in r²SCAN on a shifted 2×2 mesh": {"eV": 5.19, "difference_eV": 0.0, "difference_%": 0.0}}, "structure": {"about": "In Å, with atoms counted from 0.", "cell": [[11.325, 0.0, 0.0], [0.0, 11.325, 0.0], [0.0, 0.0, 25.8]], "symbols": ["H", "H", "H", "O", "H", "H", "H", "O", "O", "O", "O", "O", "O", "O", "O", "O", "O", "O", "Ti", "Ti", "Ti", "Ti", "Ti", "Ti", "Ti", "Ti", "Ti", "O", "O", "O", "O", "O", "O", "O", "O", "O", "O", "O", "O", "O", "O", "O", "O", "O", "O", "Ti", "Ti", "Ti", "Ti", "Ti", "Ti", "Ti", "Ti", "Ti", "O", "O", "O", "O", "O", "O", "O", "O", "O", "O", "O", "O", "O", "O", "O", "O", "O", "O", "Ti", "Ti", "Ti", "Ti", "Ti", "Ti", "Ti", "Ti", "Ti", "O", "O", "O", "O", "O", "O", "O", "O", "O", "O", "O", "O", "O", "O", "O", "O", "O", "O", "Ti", "Ti", "Ti", "Ti", "Ti", "Ti", "Ti", "Ti", "Ti", "O", "O", "O", "O", "O", "O", "O", "O", "O", "O", "O", "H", "H", "H", "O", "H", "H", "H"], "positions": [[8.209, 0.358, 2.0], [1.219, 0.565, 2.51], [5.074, 3.08, 2.616], [7.602, 0.597, 2.709], [11.316, 2.146, 2.725], [7.426, 2.144, 2.76], [3.692, 1.567, 2.768], [11.254, 3.138, 2.788], [0.296, 0.587, 2.818], [3.492, 0.589, 2.821], [7.269, 3.125, 2.881], [4.137, 3.077, 2.883], [3.805, 9.166, 3.598], [7.56, 5.909, 3.598], [0.017, 5.879, 3.621], [11.28, 9.149, 3.622], [3.733, 5.895, 3.627], [7.571, 9.197, 3.658], [11.31, 4.165, 4.206], [3.755, 10.856, 4.22], [7.536, 10.867, 4.233], [7.527, 4.213, 4.252], [11.322, 10.812, 4.269], [3.772, 4.221, 4.28], [3.772, 7.538, 4.405], [-0.001, 7.499, 4.414], [7.549, 7.511, 4.417], [5.666, 11.151, 4.643], [9.453, 11.131, 4.65], [1.91, 3.917, 4.657], [9.411, 4.004, 4.693], [1.871, 10.9, 4.752], [5.663, 7.532, 4.775], [5.644, 4.198, 4.778], [1.884, 7.566, 4.78], [9.434, 7.519, 4.785], [11.323, 3.737, 6.187], [7.551, 11.246, 6.197], [3.781, 11.277, 6.204], [7.541, 3.722, 6.218], [3.765, 3.738, 6.233], [11.315, 11.25, 6.237], [3.774, 7.502, 6.328], [7.546, 7.479, 6.333], [11.324, 7.494, 6.337], [9.431, 3.734, 6.633], [1.874, 3.714, 6.639], [5.655, 11.305, 6.639], [9.438, 11.298, 6.65], [1.89, 11.271, 6.658], [5.659, 3.75, 6.664], [1.887, 7.501, 6.727], [5.658, 7.518, 6.728], [9.437, 7.51, 6.728], [1.876, 1.839, 7.058], [5.665, 1.846, 7.06], [9.434, 1.844, 7.06], [5.66, 9.404, 7.093], [1.883, 5.615, 7.093], [9.427, 9.398, 7.096], [9.435, 5.617, 7.103], [1.894, 9.389, 7.119], [5.657, 5.632, 7.125], [1.883, 7.514, 8.683], [5.653, 11.287, 8.622], [9.434, 7.507, 8.701], [9.456, 11.294, 8.656], [5.66, 7.516, 8.719], [1.872, 11.294, 8.674], [9.444, 3.725, 8.702], [1.863, 3.723, 8.696], [5.666, 3.72, 8.712], [9.432, 9.413, 9.049], [1.888, 9.416, 9.06], [5.659, 9.41, 9.052], [1.877, 5.621, 9.115], [5.656, 1.825, 9.106], [9.437, 1.861, 9.117], [1.887, 1.861, 9.127], [5.666, 5.59, 9.148], [9.429, 5.606, 9.146], [7.548, 9.405, 9.451], [11.324, 9.366, 9.459], [3.771, 9.413, 9.465], [7.557, 1.802, 9.532], [3.775, 5.63, 9.556], [11.323, 5.615, 9.568], [3.763, 1.823, 9.562], [11.32, 1.801, 9.577], [7.541, 5.632, 9.603], [9.435, 9.419, 11.009], [5.663, 9.497, 11.011], [1.895, 6.059, 11.023], [1.883, 9.438, 11.027], [5.674, 1.435, 11.018], [9.452, 5.868, 11.103], [5.631, 5.75, 11.158], [9.419, 1.71, 11.126], [1.882, 1.734, 11.137], [11.321, 9.398, 11.388], [7.548, 9.402, 11.391], [3.775, 9.44, 11.401], [3.769, 6.098, 11.518], [7.548, 1.388, 11.515], [0.009, 6.089, 11.549], [0.007, 1.442, 11.555], [3.792, 1.425, 11.562], [7.555, 6.048, 11.604], [11.298, 11.096, 12.139], [3.834, 7.783, 12.163], [7.611, 11.053, 12.192], [7.505, 7.772, 12.181], [11.31, 7.792, 12.211], [3.734, 11.066, 12.226], [3.395, 4.966, 12.936], [0.26, 4.994, 12.921], [4.081, 2.515, 12.939], [7.207, 2.508, 12.945], [7.649, 5.036, 13.042], [3.852, 3.494, 13.014], [0.096, 4.011, 13.057], [7.563, 4.041, 13.093], [11.253, 2.482, 13.098], [2.454, 4.968, 13.2], [6.268, 2.5, 13.225], [10.715, 2.2, 13.85]], "held_atoms": [0, 1, 2, 3, 4, 5, 6, 7, 8, 9, 10, 11, 12, 13, 14, 15, 16, 17, 18, 19, 20, 21, 22, 23, 24, 25, 26, 27, 28, 29, 30, 31, 32, 33, 34, 35, 36, 37, 38, 39, 40, 41, 42, 43, 44, 45, 46, 47, 48, 49, 50, 51, 52, 53, 54, 55, 56, 57, 58, 59, 60, 61, 62], "kicked_atoms": [122, 125], "direction_of_the_kick": [0, 0, 1], "moves_of_over_0.2_Å_by_the_end_of_the_trial_at_5.724_eV": {"O 88": [-0.02, -0.05, 0.25], "O 97": [0.04, 0.28, 0.35], "O 98": [-0.02, 0.19, 0.25], "O 115": [-0.09, -0.59, -0.19], "H 120": [-0.23, 0.6, 0.58], "O 122": [0.19, 0.05, 2.99], "H 125": [0.1, 0.07, 2.93]}}, "run_times": ["r²SCAN relaxation in VASP (126 atoms): 1,263 s on 32 vCPUs (AMD EPYC).", "single point in VASP (r²SCAN), 7 runs (124 to 126 atoms): 132 to 599 s each on 32 vCPUs (AMD EPYC, Intel Xeon).", "single points of a free atom or molecule in VASP, in several spin states (r²SCAN), 4 runs (2 atoms): 40 to 84 s each on 16 vCPUs (AMD EPYC).", "a leg of a r²SCAN trajectory in VASP, 9 runs (126 atoms): 1,512 to 5,029 s each on 32 vCPUs (AMD EPYC, Intel Xeon).", "single points in VASP (r²SCAN, r²SCAN+rVV10, PBEsol, RPBE), 2 runs (124 to 126 atoms): 226 to 503 s each on 32 vCPUs (AMD EPYC, Intel Xeon).", "single points of a free atom or molecule in VASP, in several spin states (r²SCAN, r²SCAN+rVV10, PBEsol, RPBE) (2 atoms): 102 s on 16 vCPUs (AMD EPYC).", "r²SCAN single point in VASP, with Bader's charges by critic2 (126 atoms): 135 s on 32 vCPUs (AMD EPYC).", "single points in VASP (r²SCAN, HSE06), 2 runs (124 to 126 atoms): 1,075 to 2,938 s each on 32 vCPUs (AMD EPYC).", "single points of a free atom or molecule in VASP, in several spin states (r²SCAN, HSE06) (2 atoms): 59 s on 16 vCPUs (Intel Xeon)."]}